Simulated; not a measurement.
{"fragment": "Al(CH3)3", "formula": "AlC3H9", "covered_by": "CH3*, 3 in the cell, or 3.0 a nm²", "face": "Rh(111)", "about": "Part of a network of reactions for the thermal atomic layer deposition of Rh on itself. The slab was cut from the crystal at rev-vdW-DF2's lattice (a = 3.811 Å), and is 6.6 Å thick, with its lowest 50% of atoms held. In rev-vdW-DF2's tests of this slab with Cl, CO and an adatom, a finer k-mesh than the energies' moved an energy of adsorption by up to 0.01 eV (0.6%), a wider cell (where the site was the same) by 0.04 eV (2.1%), and more held layers by 0.06 eV (3.0%), where the percentages are of those energies' mean size. The clean slab has no moment in rev-vdW-DF2, but r²SCAN+rVV10 has a magnetic state that is 3 meV an atom lower, which isn't used.", "method": "Plane-wave PAW DFT in our DFT code. rev-vdW-DF2 made the structures and vibrations, from starts that learned potentials proposed, and r²SCAN+rVV10, optB88-vdW and RPBE are single points on those structures. optB88-vdW is close kin to rev-vdW-DF2, so their agreement shows little. RPBE has no dispersion, so it binds large fragments too weakly, to the slab and to each other. A star marks what is adsorbed. Energies are electronic, with no zero-point energy unless they say so. PET-MAD ran with D3 dispersion. The slab is Rh64, with its lowest 32 atoms held, in a cell of 1.01 nm² by 25 Å, with a dipole correction. Its k-mesh is 2×2 shifted for structures and 3×3 shifted for energies, which are extrapolated from a Gaussian smearing of 0.2 eV. Each energy had a search for lower electronic states. rev-vdW-DF2's also tested for a magnet, and the other methods have spin only where it found one. In a bond or a structure the slab's atoms are marked (s) and the layer's (l), and z is from the slab's highest atom under the layer alone. Atoms count as bonded within 1.22 times the sum of their covalent radii plus 0.1 Å, and hollows of different stacking aren't told apart. Wavenumbers are with the slab held still, so by the reduced mass the stretch of a bond to one of its atoms is too low, by up to about half where that atom is much the lighter. The layer is held still too, so the stretch of a heavy atom's bond to one of its light atoms can be several times too low. The layer's copies are spectators, and whatever the equation names is added to them. Every structure has that same count, which stay whole on the slab but are arranged anew, and its energy is taken against the layer alone, as its own search arranged it, which needn't be the lowest way. What is added can squeeze the spectators into the rest of a small cell, which can cost more than on a wide face at this coverage. Only a metal atom that is added, bare or in a complex, may bond to spectators, and not if one of its ligands is their like. Any other bond to one counts as another species, and so as another step. Whether such a layer would form, or last at a process's temperature, isn't tested here.", "the_layer_alone_in_rev-vdW-DF2": {"copies_by_their_bonds": {"C to 3 Rh": 3}}, "known_errors": ["Against 9 binding energies of H, O and small molecules on Ru, Rh and Ir, derived from measurements, the mean absolute error was 0.33 eV (29% of the mean size) in rev-vdW-DF2, 0.49 (43%) in r²SCAN+rVV10, 0.33 (29%) in optB88-vdW and 0.29 (25%) in RPBE. In rev-vdW-DF2, all of them were too strong. RPBE's error is mostly that of NH₃ and two alkanes, which it binds too weakly or not at all. In rev-vdW-DF2, 7 differences between them of over 0.2 eV (0.61 on average) were 25% off, and 100% had the right sign. So rev-vdW-DF2 missed our pass mark (0.2 eV and 25%, with differences under 50% off and 85% right in sign). Trends between faces are barely tested. No measured case had a halogen, a precursor or a large ligand, or was on Mo or a compound.", "In all 26 whole reactions that were checked against tabulated enthalpies (of metal halides, carbonyls and RuO₄), all four methods put the way from the gaseous precursor to the film too far uphill, by a mean 1.6 to 1.9 eV a molecule (47% to 57% of the mean size). Their spread doesn't show this error, and how it's shared among the steps is unknown.", "That check is of clean faces. Among spectators only two values were checked, water's binding among O on Ru and CO's barrier to burning among O on Rh (with 0.44 of a layer, against the measured 0.5), and the mean absolute error was 0.18 eV (20% of the mean size) in rev-vdW-DF2, 0.33 (37%) in r²SCAN+rVV10, 0.18 (21%) in optB88-vdW and 0.27 (30%) in RPBE. These are too few for a pass.", "A lower arrangement may exist. A fragment that is no step's reactant has seldom had such a start.", "Of 161 random states and tops on covered faces, a search twice as long from another seed found one lower by over 0.1 eV for 29 (18%), by 1.12 eV at most, and only a higher one for 25. It found one for 1 of the 2 that had none.", "In 14 random cases with no spin in the narrower cells, VASP's r²SCAN+rVV10 gave the saddles' heights over their two ends within 0.008 eV of this program's on average (1.0% of their mean size), and 0.04 eV at worst."], "search": "The learned potential PET-MAD relaxed 56 starts, and then 32 changes to the lowest. The starts brought the free molecule down onto the layer or into a hole in it, or took its poses from the clean face, so a lower form may lie behind a barrier. Another learned potential relaxed the lowest again. DFT relaxed 6 of the proposed structures.", "reaction": "Al(CH3)3(g) → Al(CH3)3*", "its_energy_eV": {"covered": {"rev-vdW-DF2": -2.1, "r²SCAN+rVV10": -2.38, "optB88-vdW": -2.31, "RPBE": -0.92, "range": "1.46 eV, 76% of their mean size (0.28 eV without RPBE)", "signs": "agree"}, "clean": {"rev-vdW-DF2": -2.23, "r²SCAN+rVV10": -2.65, "optB88-vdW": -2.16, "RPBE": -0.86}}, "rise_from_the_clean_face_eV": {"rev-vdW-DF2": 0.12, "r²SCAN+rVV10": 0.27, "optB88-vdW": -0.15, "RPBE": -0.06, "range": "0.42 eV, 280% of their mean size (0.42 eV without RPBE)", "signs": "differ"}, "entrance": "PET-MAD pressed the molecule through the layer onto the slab and lifted it off in several ways, and DFT relaxed only the highest point of the lowest one or two, with the height of its centre held and springs that keep its bonds from stretching far, which can raise it. A point whose layer then moved by over 0.8 Å is passed over, so the easiest way in may be lower. It lay 3.1 Å from the slab, and at -0.33 eV against the free molecule in rev-vdW-DF2. So no clear barrier over the gas was seen, but the potential may hide one further in.", "in_rev-vdW-DF2": {"bonded": "Al to 3 Rh; C to 1 Rh (×2)", "bonded_on_the_clean_face": "Al to 3 Rh; C to 1 Rh (×2)", "bonds_to_the_slab_Å": {"Al1–Rh(s)": [2.45, 2.47, 2.48], "C2–Rh(s)": [2.17], "C6–Rh(s)": [2.16]}, "own_bonds_Å": {"Al1–C2": 2.31, "Al1–C6": 2.37, "Al1–C10": 1.97}, "bader_charge_e": 0.76, "bader_charges_e": {"Al1": 2.15, "C2": -0.38, "C6": -0.34, "C10": -0.69}, "work_function_eV": {"the_layer_alone": 4.38, "with_it": 4.48}, "wavenumbers_cm-1": "49 73 104 111 121 150 165 177 187 197 215 285 400 406 587 619 626 660 666 699 712 1175 1177 1201 1356 1367 1382 1393 1396 1409 2849 2861 2875 2896 2932 2978 2979 3007 3008", "to_the_nearest_spectators_Å": ["H3–H(l) 2.32", "H5–H(l) 2.37", "Al1–H(l) 3.36"], "structure_Å": "Al1 0.00 0.00 1.95; C2 0.27 2.27 2.26; H3 -0.69 2.35 2.78; H4 1.02 1.81 2.94; H5 0.65 3.31 2.15; C6 2.19 -0.86 2.24; H7 3.29 -0.86 2.16; H8 1.89 -1.81 2.71; H9 2.00 -0.04 2.96; C10 -0.74 -0.48 3.70; H11 -0.76 -1.57 3.84; H12 -0.16 -0.05 4.54; H13 -1.77 -0.11 3.78; Rh(s) 0.16 1.71 0.16; Rh(s) 1.58 -0.71 0.17; Rh(s) -1.23 -0.68 -0.05; H(l) -2.74 3.39 2.46; H(l) 0.85 5.63 2.56; H(l) -0.34 -3.34 2.07"}, "run_times": ["a search for a fragment's layers with the learned potential PET-MAD (120 atoms): 3,478 s on 16 vCPUs (AMD EPYC).", "anneals by molecular dynamics, and relaxations with a learned potential, and not DFT (76 atoms): 108 s on one shared H100.", "relaxations with a learned potential, and not DFT, 2 runs (76 to 89 atoms): 1 s each on one shared H100.", "rev-vdW-DF2 relaxation of a slab in our DFT code, 11 runs (76 to 89 atoms): 37 to 300 s each on 16 vCPUs (AMD EPYC, Intel Xeon).", "rev-vdW-DF2 single point on a slab in our DFT code, with a search for lower electronic states, 7 runs (76 to 89 atoms): 28 to 951 s each on 16 vCPUs (AMD EPYC, Intel Xeon).", "a search for a fragment's poses with the learned potential PET-MAD (77 atoms): 932 s on 16 vCPUs (AMD EPYC).", "a search for a fragment's poses among spectators with the learned potential PET-MAD (89 atoms): 832 s on 16 vCPUs (AMD EPYC).", "r²SCAN+rVV10 single point on a slab in our DFT code, with a search for lower electronic states, 4 runs (76 to 89 atoms): 159 to 443 s each on 16 vCPUs (AMD EPYC, Intel Xeon).", "optB88-vdW single point on a slab in our DFT code, with a search for lower electronic states, 4 runs (76 to 89 atoms): 53 to 73 s each on 16 vCPUs (AMD EPYC, Intel Xeon).", "RPBE single point on a slab in our DFT code, with a search for lower electronic states, 4 runs (76 to 89 atoms): 46 to 90 s each on 16 vCPUs (AMD EPYC, Intel Xeon).", "rev-vdW-DF2 force constants of an adsorbate by finite differences in our DFT code, 3 runs (89 atoms): 474 to 842 s each on 16 vCPUs (AMD EPYC, Intel Xeon).", "rev-vdW-DF2 relaxation with a molecule's height held in our DFT code, with the learned potential PET-MAD choosing the steps, 2 runs (89 atoms): 157 to 541 s each on 16 vCPUs (AMD EPYC, Intel Xeon)."]}